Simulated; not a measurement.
{"material": "amorphous SiO₂/largely crystalline HfO₂ with an oxide layer of 75% Al and 25% Po", "family": "dipole layers between amorphous silica and largely crystalline hafnia", "design": {"dopant": "Po", "codopant": "Al", "share": 75}, "added_cations_1e14_per_cm2": {"Al": 5.44, "Po": 1.81}, "method": "Learned potentials made this structure. NEP89 quenched the two films, and PET-MAD relaxed them, and then, with every mass set to 25 u, melted the middle of the stack at 5000 K, held it at 3200 K for 4.5 ps, cooled it to 1400 K in 9 ps and then to 100 K, and relaxed it. r²SCAN at 500 eV (PAW, Γ point, dipole correction) then relaxed it for up to 12 steps, towards 0.12 eV/Å. Atoms tagged 0 stayed where the potentials put them, and those tagged 2 moved as one body. The undoped stacks' and crystalline oxides' values were calculated beforehand in the DFT code, with the same PAW files. A threshold shift is the vacuum step of a blank, which is the same stack with a layer of HfO₂, less this stack's.", "check_against_measurements": "This method missed its check: for six elements, differences between mean shifts were 0.32 V off, where 0.25 was allowed and predicting no change gives 0.44. That supports a large change's direction, and not its size. The other quantities are unchecked. Measured with Al alone, in other stacks: +40 mV for each 10¹⁴/cm² (Suarez-Segovia et al., IEEE Electron Device Letters), and +0.12 V for 0.56 nm of its oxide (Zheng et al., IEEE Transactions on Electron Devices, 2022). No measured shift was compared for Po.", "limits": "There is no silicon channel, gate metal or fixed charge, and the layer was put at the interface by hand. The potentials have no explicit long-range electrostatics. PET-MAD's energies favour large dipoles more than r²SCAN's do, so it probably exaggerates differences between layers. The slab's free faces can set its gap. The melt's height is fixed by an assumed volume for each oxide, which the added thickness mostly repeats.", "note": "This is one small glass. Its step scatters from glass to glass by 0.6 to 1.2 V, depending on the layer, so only the mean of many is a prediction. A state's shares are as the DFT code divides it among the atoms, and another division would give other shares.", "zero_of_the_shifts": "The blank only adds HfO₂ to HfO₂, which should shift nothing, yet its vacuum step lies 0.26 ± 0.05 V from that of the stack with no layer, for an unknown cause. So the zero of these shifts is unsure by about that much, and those from the blank were mostly more negative than the measured ones.", "threshold_shift_of_all_cells_V": {"mean": -0.368, "standard_error": 0.079, "cells": 126, "mean_from_the_stack_with_no_layer": -0.106}, "r2SCAN": {"vacuum_step_hafnia_less_silica_eV": -2.326, "slab_gap_eV": 2.986, "highest_filled_state_shares": {"Si": 0.02, "O": 0.96, "Hf": 0.0, "Po": 0.0, "Al": 0.01}, "lowest_empty_state_shares": {"Si": 0.01, "O": 0.45, "Hf": 0.07, "Po": 0.47, "Al": 0.0}, "threshold_shift_V": 0.304, "largest_force_left_eV_per_angstrom": 0.098, "dopants": {"Al": {"effective_coordination_number": 4.0, "oxygen_bond_angstrom": 1.773, "share_of_its_oxygens_on_Si": 0.55, "share_of_its_oxygens_on_Hf": 0.41}, "Po": {"effective_coordination_number": 3.36, "oxygen_bond_angstrom": 2.08, "share_of_its_oxygens_on_Si": 0.14, "share_of_its_oxygens_on_Hf": 0.57}}, "Si_O_Si_bridges": 40, "oxygens_on_one_Si": 16, "O_O_bonds": 0}, "structure_from_the_learned_potentials": {"cell_angstrom": [10.5, 10.5, 29.0], "elements": "Si O Si O Si O Si Si O O O Si O Si O O O Si O O O O Si O Si O O O O Si O O O O O O Si Si Si Si Si O O O O O Si O O O O O O O O O Si O O O Si Si O O O Si O Si O O Si Si O O Hf Hf O O Hf O Hf O O O O Hf Hf O Hf O Hf O O Hf O O O O O Hf O Hf O O O O Hf O O O O Hf O O Hf O O Hf Hf O O Hf O Hf Hf O Hf O O O Hf O O O Hf O O O O O O Hf Hf O O Po O Al O Al O Al Al O O O Al O Po O O O O O Al", "tags": "010100001111110111111101100110010010111010000111100000100001010011010010121221122121122112221112211121211111221211112211122212121221221222121222111111111111111111111", "positions_angstrom": [[3.743, 9.258, 7.384], [6.215, 2.635, 10.823], [0.996, 9.025, 6.543], [4.338, 0.857, 10.594], [5.669, 6.847, 7.551], [3.729, 0.395, 7.598], [1.188, 6.043, 6.224], [9.689, 3.949, 5.992], [5.914, 7.498, 13.858], [2.839, 0.828, 12.661], [0.841, 5.008, 15.214], [8.695, 1.252, 9.445], [1.229, 7.696, 10.43], [0.465, 4.901, 11.7], [6.398, 7.084, 8.976], [0.684, 2.418, 15.206], [4.378, 6.041, 12.234], [10.498, 3.744, 14.537], [0.144, 4.588, 10.117], [7.111, 9.397, 15.525], [0.074, 3.836, 12.891], [2.039, 5.128, 11.844], [3.985, 4.706, 6.345], [5.962, 3.454, 14.858], [3.559, 4.674, 12.052], [5.349, 4.508, 5.419], [6.988, 3.467, 7.253], [8.718, 2.61, 10.359], [3.948, 9.008, 12.055], [10.188, 5.199, 8.658], [9.614, 4.097, 7.619], [8.652, 10.39, 10.297], [8.946, 6.193, 8.942], [3.477, 3.138, 6.583], [10.274, 6.324, 12.072], [4.702, 2.614, 8.665], [7.529, 3.507, 11.077], [4.342, 3.544, 14.883], [4.74, 2.39, 10.267], [4.295, 1.884, 7.28], [6.478, 0.38, 15.158], [2.595, 9.152, 6.235], [4.532, 5.652, 7.595], [8.241, 4.316, 5.287], [0.747, 9.041, 8.154], [3.864, 3.615, 10.875], [0.504, 7.775, 11.904], [7.942, 7.749, 10.8], [9.935, 8.957, 11.922], [8.18, 1.117, 6.248], [0.695, 7.567, 5.876], [9.844, 1.242, 8.258], [0.072, 10.287, 6.055], [0.232, 5.026, 5.406], [2.027, 10.135, 10.44], [2.716, 5.594, 5.82], [6.854, 4.629, 6.101], [5.634, 1.477, 6.468], [7.288, 1.22, 8.659], [7.702, 3.64, 12.661], [9.772, 1.103, 6.606], [8.452, 9.191, 11.358], [5.046, 8.304, 7.048], [3.22, 8.6, 8.778], [7.35, 5.052, 10.545], [7.646, 6.494, 9.839], [6.85, 6.189, 6.611], [1.76, 8.876, 9.453], [0.929, 5.877, 7.834], [10.278, 2.436, 5.808], [3.313, 10.394, 11.443], [7.044, 1.832, 7.163], [1.529, 2.914, 17.926], [3.0, 3.083, 21.7], [5.411, 1.436, 18.307], [1.751, 6.575, 23.287], [5.854, 4.829, 23.711], [5.213, 0.073, 14.205], [2.793, 10.171, 19.553], [0.604, 4.826, 23.713], [1.752, 3.077, 23.287], [4.169, 1.341, 20.099], [8.249, 3.076, 21.701], [9.398, 1.135, 19.977], [8.901, 3.857, 14.978], [9.663, 8.325, 22.183], [7.001, 3.078, 23.287], [3.957, 8.4, 20.069], [2.836, 3.039, 19.612], [0.607, 8.326, 23.707], [4.414, 8.329, 22.182], [5.528, 10.079, 21.897], [3.433, 0.478, 17.82], [5.46, 4.799, 18.167], [4.422, 6.701, 18.045], [0.606, 1.328, 23.71], [8.248, 6.58, 21.7], [1.592, 1.34, 19.916], [1.929, 5.972, 17.768], [7.981, 10.039, 19.534], [3.047, 4.831, 23.659], [8.386, 6.55, 19.61], [0.277, 6.574, 21.897], [3.706, 3.84, 13.444], [1.613, 8.473, 19.097], [1.074, 7.998, 16.089], [0.342, 4.708, 18.423], [9.284, 8.362, 20.093], [0.279, 3.078, 21.897], [2.998, 10.077, 21.699], [7.647, 1.228, 14.486], [9.664, 4.825, 22.184], [4.208, 4.934, 19.955], [9.474, 4.804, 20.038], [1.92, 1.414, 16.429], [8.433, 7.273, 14.469], [8.298, 1.331, 23.658], [1.75, 10.076, 23.284], [0.072, 8.525, 17.792], [9.621, 2.994, 18.278], [6.48, 6.077, 16.567], [9.664, 1.328, 22.183], [5.856, 1.327, 23.712], [7.0, 6.578, 23.286], [8.006, 3.103, 19.503], [3.048, 8.328, 23.657], [2.98, 6.667, 19.526], [3.048, 1.329, 23.652], [6.037, 9.892, 18.655], [8.295, 4.829, 23.655], [4.414, 4.829, 22.184], [9.82, 6.552, 18.113], [8.299, 8.328, 23.659], [8.248, 10.079, 21.701], [2.345, 6.07, 15.843], [5.527, 3.078, 21.898], [2.998, 6.578, 21.7], [5.856, 8.33, 23.71], [4.213, 3.168, 18.143], [0.275, 10.076, 21.897], [6.944, 1.376, 19.713], [4.416, 1.328, 22.181], [7.002, 10.078, 23.288], [5.527, 6.58, 21.896], [5.946, 0.993, 16.519], [7.074, 5.817, 14.589], [7.508, 9.555, 12.591], [7.341, 8.594, 13.979], [3.888, 4.745, 15.9], [3.619, 0.687, 14.158], [2.368, 10.33, 15.134], [0.181, 1.556, 18.794], [1.91, 8.697, 14.683], [8.934, 9.633, 17.876], [1.638, 4.744, 19.892], [0.717, 0.28, 17.62], [4.265, 7.587, 13.044], [6.974, 5.018, 19.522], [5.768, 8.281, 17.309], [7.038, 7.679, 18.723], [3.606, 2.121, 15.289], [3.31, 7.512, 14.687], [6.682, 3.154, 17.959], [1.45, 8.139, 13.131], [7.579, 2.892, 14.212]]}, "structure_after_r2SCAN": {"cell_angstrom": [10.5, 10.5, 29.0], "elements": "Si O Si O Si O Si Si O O O Si O Si O O O Si O O O O Si O Si O O O O Si O O O O O O Si Si Si Si Si O O O O O Si O O O O O O O O O Si O O O Si Si O O O Si O Si O O Si Si O O Hf Hf O O Hf O Hf O O O O Hf Hf O Hf O Hf O O Hf O O O O O Hf O Hf O O O O Hf O O O O Hf O O Hf O O Hf Hf O O Hf O Hf Hf O Hf O O O Hf O O O Hf O O O O O O Hf Hf O O Po O Al O Al O Al Al O O O Al O Po O O O O O Al", "tags": "010100001111110111111101100110010010111010000111100000100001010011010010121221122121122112221112211121211111221211112211122212121221221222121222111111111111111111111", "positions_angstrom": [[3.743, 9.258, 7.384], [6.211, 2.676, 10.862], [0.996, 9.025, 6.543], [4.345, 0.91, 10.564], [5.669, 6.847, 7.551], [3.729, 0.395, 7.598], [1.188, 6.043, 6.224], [9.689, 3.949, 5.992], [6.015, 7.55, 13.682], [2.782, 0.988, 12.557], [0.928, 5.063, 15.177], [8.7, 1.274, 9.426], [1.227, 7.726, 10.427], [0.498, 4.942, 11.661], [6.398, 7.084, 8.976], [0.704, 2.468, 15.108], [4.412, 6.212, 11.99], [10.56, 3.822, 14.482], [0.164, 4.59, 10.106], [6.996, 9.51, 15.379], [0.15, 3.871, 12.85], [2.061, 5.24, 11.798], [3.985, 4.706, 6.345], [6.044, 3.603, 14.779], [3.601, 4.832, 11.929], [5.349, 4.508, 5.419], [6.988, 3.467, 7.253], [8.712, 2.634, 10.335], [3.92, 9.149, 12.056], [10.188, 5.199, 8.658], [9.614, 4.097, 7.619], [8.72, 10.396, 10.245], [8.946, 6.193, 8.942], [3.477, 3.138, 6.583], [10.265, 6.339, 12.057], [4.702, 2.614, 8.665], [7.542, 3.541, 11.055], [4.43, 3.731, 14.802], [4.753, 2.44, 10.256], [4.295, 1.884, 7.28], [6.504, 0.55, 15.003], [2.595, 9.152, 6.235], [4.532, 5.652, 7.595], [8.241, 4.316, 5.287], [0.747, 9.041, 8.154], [3.871, 3.676, 10.843], [0.499, 7.789, 11.892], [7.952, 7.773, 10.801], [9.935, 8.974, 11.937], [8.18, 1.117, 6.248], [0.695, 7.567, 5.876], [9.844, 1.242, 8.258], [0.072, 10.287, 6.055], [0.232, 5.026, 5.406], [2.007, 10.18, 10.396], [2.716, 5.594, 5.82], [6.854, 4.629, 6.101], [5.634, 1.477, 6.468], [7.288, 1.22, 8.659], [7.781, 3.703, 12.627], [9.772, 1.103, 6.606], [8.478, 9.228, 11.313], [5.046, 8.304, 7.048], [3.22, 8.6, 8.778], [7.335, 5.083, 10.541], [7.65, 6.516, 9.831], [6.85, 6.189, 6.611], [1.76, 8.892, 9.437], [0.929, 5.877, 7.834], [10.278, 2.436, 5.808], [3.276, 10.499, 11.386], [7.044, 1.832, 7.163], [1.548, 3.062, 17.74], [2.999, 3.301, 21.482], [5.433, 1.638, 18.148], [1.75, 6.793, 23.068], [5.853, 5.048, 23.492], [5.307, 0.426, 13.933], [2.738, 10.367, 19.362], [0.603, 5.044, 23.495], [1.75, 3.296, 23.068], [4.168, 1.546, 19.891], [8.248, 3.295, 21.483], [9.427, 1.342, 19.764], [8.977, 4.003, 14.936], [9.662, 8.543, 21.964], [7.0, 3.296, 23.069], [3.973, 8.622, 19.846], [2.847, 3.25, 19.416], [0.606, 8.544, 23.489], [4.412, 8.548, 21.964], [5.527, 10.297, 21.679], [3.476, 0.623, 17.654], [5.44, 4.997, 17.908], [4.442, 6.93, 17.846], [0.605, 1.546, 23.491], [8.247, 6.799, 21.482], [1.594, 1.566, 19.758], [1.987, 6.129, 17.594], [8.02, 10.255, 19.316], [3.046, 5.049, 23.441], [8.409, 6.748, 19.386], [0.276, 6.792, 21.679], [3.806, 4.132, 13.39], [1.618, 8.616, 18.941], [1.205, 8.156, 15.978], [0.364, 4.901, 18.205], [9.338, 8.576, 19.851], [0.278, 3.296, 21.678], [2.996, 10.295, 21.481], [7.787, 1.351, 14.5], [9.663, 5.044, 21.965], [4.213, 5.134, 19.73], [9.482, 5.009, 19.816], [2.003, 1.525, 16.302], [8.515, 7.427, 14.452], [8.297, 1.549, 23.44], [1.749, 10.294, 23.066], [0.085, 8.717, 17.628], [9.638, 3.191, 18.061], [6.539, 6.248, 16.392], [9.663, 1.546, 21.965], [5.854, 1.546, 23.494], [6.998, 6.797, 23.067], [8.018, 3.332, 19.272], [3.047, 8.546, 23.439], [2.994, 6.887, 19.326], [3.047, 1.548, 23.434], [6.039, 10.097, 18.523], [8.294, 5.047, 23.437], [4.412, 5.047, 21.965], [9.848, 6.741, 17.891], [8.298, 8.546, 23.441], [8.247, 10.297, 21.483], [2.411, 6.229, 15.696], [5.526, 3.296, 21.68], [2.997, 6.796, 21.482], [5.855, 8.549, 23.491], [4.215, 3.341, 17.939], [0.274, 10.295, 21.679], [6.983, 1.602, 19.51], [4.415, 1.546, 21.963], [7.001, 10.296, 23.07], [5.526, 6.798, 21.677], [5.899, 1.1, 16.36], [7.196, 5.947, 14.477], [7.534, 9.672, 12.522], [7.398, 8.686, 13.886], [4.022, 4.935, 15.848], [3.669, 0.901, 13.998], [2.508, 10.459, 15.008], [0.214, 1.772, 18.602], [2.045, 8.828, 14.559], [8.962, 9.868, 17.646], [1.623, 4.931, 19.695], [0.807, 0.4, 17.537], [4.359, 7.69, 12.91], [6.995, 5.25, 19.247], [5.762, 8.532, 17.186], [7.12, 7.932, 18.492], [3.635, 2.326, 15.15], [3.449, 7.648, 14.566], [6.682, 3.35, 17.739], [1.453, 8.126, 13.122], [7.669, 3.008, 14.191]]}, "run_times": ["melt and quench of 2 cells with the learned potential PET-MAD, 64 runs (165 atoms): 3,810 to 7,407 s each on 4 vCPUs (AMD EPYC).", "r²SCAN relaxation, 127 runs (165 atoms): 298 to 1,766 s each on 16 vCPUs (AMD EPYC, Intel Xeon).", "HSE06 single point, 4 runs (165 atoms): 636 to 881 s each on 16 vCPUs (AMD EPYC, Intel Xeon)."]}